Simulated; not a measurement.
{"material": "amorphous Ga₆₁Si₂₄In₈Zn₇ oxide", "nominal_atomic_percent": {"Ga": 23.6, "In": 3.09, "O": 61.32, "Si": 9.28, "Zn": 2.71}, "how_its_cells_were_made": "The learned potential PET-MAD-S 1.6 cooled 6 melts of about 97 atoms (starting temperature 3300 to 4100 K) at 72 to 91 K/ps, with its pressure corrected to DFT's, to 45% of their starting temperature, and then to 300 K in a few ps. VASP, in r²SCAN+rVV10 without spin, then relaxed each glass's atoms and volume at 0 K. Springs kept the hot anions from pairing. So fast a quench leaves more disorder than a real glass has, and the composition may really crystallise or unmix.", "cells": 6, "density": {"method": "The volume that VASP's r²SCAN+rVV10 gave after the learned potential's quench.", "known_error": "It was 4% from the measured density (root mean square) in 45 oxide glasses and dense films.", "g_per_cm3": 4.5}, "thermal_conductivity": {"method": "Calculated by the harmonic theory of Allen and Feldman, in r²SCAN+rVV10 without spin, by our plane-wave PAW DFT code. That relaxed each cell's atoms again at its volume, to 0.003 eV/Å, and found its force constants by perturbation theory, at 500 eV and Γ. They were interpolated to 4×4×4 wavevectors, with the long-ranged forces of the Born charges. A mode's diffusivity sums its couplings to the others by the heat flux, and we gave that sum's delta function a Gaussian's standard deviation of 1.2 to 1.3 meV, which is four spacings of the lower half of the modes. The modes have Bose–Einstein statistics, and the structure is frozen at every temperature. Anharmonicity, the long free paths of sound waves, any electrons' heat and a film's interfaces are left out.", "known_error": "It usually reads low, and it failed its check on films. For about 55 bulk oxide glasses at room temperature, it gave a median 0.8 of the measured value, and 0.65 to 1.1 for eight in ten. About a quarter of those were measured as diffusivities, which we multiplied by our own heat capacities. For 19 oxide and nitride films the median was 0.8 too, but that range was 0.5 to 1.6, and it predicted the changes between one laboratory's films no better than assuming none. In–Zn and In–Ga–Zn oxides read 0.45 to 0.75, and no oxide of Hf or Zr could be checked. Other temperatures are nearly unchecked, and the cold values can be much lower still, as Si₃N₄'s was at 100 K.", "numerical_tests": "In tests on three to fourteen oxide cells each, other k-points, a higher cutoff or HSE06 moved the value at 300 K by under 2%. Twice the atoms moved Al₂O₃'s by 2%, and SiO₂'s by −1 ± 8%. VASP's force constants, with our own sum, agreed within 3% in two cells.", "at_300_k_w_per_m_k": 0.703, "its_standard_error_over_the_cells": 0.02, "by_cell_at_300_k_w_per_m_k": {"1": 0.742, "2": 0.704, "3": 0.641, "4": 0.672, "5": 0.731, "6": 0.731}, "thermal_diffusivity_at_300_k_mm2_per_s": 0.304, "by_temperature_w_per_m_k": {"100 K": 0.409, "150 K": 0.533, "200 K": 0.612, "250 K": 0.665, "300 K": 0.703, "400 K": 0.752, "500 K": 0.78, "600 K": 0.797}}, "minimum_thermal_conductivity": {"method": "Cahill and Pohl's formula, for comparison, with the speeds of sound from Voigt's averages of VASP's r²SCAN+rVV10 elastic constants. For those a learned potential proposed how the ions follow a strain.", "known_error": "For about 75 oxides and nitrides, the value at 300 K was a median 1.0 times the measured one, and 0.7 to 1.6 for eight in ten. Such cells' Young's moduli average about a fifth under the measured ones, so the speeds are probably a tenth low.", "longitudinal_and_transverse_speeds_km_per_s": [5.29, 2.84], "at_300_k_w_per_m_k": 0.99, "at_high_temperature_w_per_m_k": 1.1}, "thermodynamics": {"method": "Our harmonic sums over the same r²SCAN+rVV10 modes of our DFT code, at constant volume.", "known_error": "They weren't checked against measurements. They leave out anharmonicity, expansion, the glass transition and the configurational entropy.", "heat_capacity_j_per_g_k": {"100 K": 0.213, "150 K": 0.317, "200 K": 0.399, "250 K": 0.463, "300 K": 0.514, "400 K": 0.583, "500 K": 0.625, "600 K": 0.653}, "vibrational_entropy_at_300_k_j_per_k_and_mole_of_atoms": 18.3, "zero_point_energy_mev_per_atom": 78.9}, "vibrations": {"method": "Our sums over the same harmonic r²SCAN+rVV10 modes and Allen–Feldman diffusivities of our DFT code, with the cells pooled. A participation ratio is 1 where all atoms share a mode's energy equally.", "known_error": "They weren't checked against measurements. In four cells of various glasses, VASP's wavenumbers agreed within about 5 cm⁻¹ (root mean square). So small a cell describes the lowest band poorly, and overstates a localised mode's participation ratio.", "columns": ["per cent of the modes", "their mean diffusivity in mm²/s", "per cent of the conductivity at 300 K", "their mean participation ratio at Γ", "per cent of the infrared intensity at Γ, by the Born charges of every cell"], "by_wavenumber_per_cm": {"0 to 100": [8.0, 0.62, 22.9, 0.28, 0.8], "100 to 200": [18.5, 0.422, 34.8, 0.38, 3.5], "200 to 300": [15.9, 0.311, 20.6, 0.41, 8.2], "300 to 400": [11.8, 0.191, 8.5, 0.34, 7.5], "400 to 500": [10.1, 0.141, 4.5, 0.25, 11.3], "500 to 600": [9.6, 0.156, 4.1, 0.21, 15.9], "600 to 700": [8.4, 0.138, 2.5, 0.17, 13.0], "700 to 800": [5.4, 0.107, 1.0, 0.09, 8.2], "800 to 900": [4.3, 0.082, 0.5, 0.07, 8.5], "900 to 1000": [4.1, 0.091, 0.4, 0.08, 10.7], "1000 to 1100": [2.9, 0.091, 0.2, 0.06, 8.2], "1100 to 1200": [0.9, 0.097, 0.1, 0.04, 3.9], "1200 to 1300": [0.1, 0.045, 0.0, 0.02, 0.3]}}, "dielectric_response": {"method": "Perturbation theory in r²SCAN+rVV10 by our DFT code, on a shifted 2×2×2 mesh, with the ions' part from the harmonic modes at Γ. One soft mode can dominate that part in a cell, so these are medians over every cell.", "known_error": "These weren't themselves checked against measurements. In 356 oxide cells both constants were a median 2% above those of a method in VASP, whose static constant erred by about 25% against measured oxides. That one was 1.6 to 1.8 times too high for five of nine films with much La or Zr, and only 0.4 to 0.6 of the four highest measured constants, those of Nb₂O₅, SrTa₂O₆, LaLuO₃ and a bismuth borate.", "electronic_dielectric_constant": 3.17, "static_dielectric_constant": 9.0, "mean_born_charges_e": {"Ga": 2.89, "In": 3.2, "O": -1.86, "Si": 3.24, "Zn": 2.17}}, "run_times": ["r²SCAN+rVV10 relaxation, perturbation theory with a field and Allen–Feldman sums in our DFT code, 6 runs (96 to 98 atoms): 495 to 629 s each on 16 vCPUs (AMD EPYC)."]}